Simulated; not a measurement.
{"formula": "Na5CuO4", "space_group": "P4/nmm", "property": "orbital make-up of the electronic states", "method": {"name": "r²SCAN, with Löwdin's projections of the states", "program": "our DFT code", "known_error": "In our tests on 61 crystals, our DFT code and VASP agreed within 0.05 eV on a centre and 1 point on a share nine times in ten, but another choice of orbitals often changes a share by 10 to 60% of itself, and typically moves a centre by 0.1 eV, or by 0.3 for an early metal's d and 0.7 for a metal's p."}, "notes": ["Our DFT code projects the states on free atoms' orbitals, made orthogonal by Löwdin's method, and our own script averages over energy, so counts and shares are approximate.", "A shell's centre is the mean energy of the middle 80% of its filled states, over all its element's atoms, and its marks are the means around their 10% and 90% points. Its count includes its share of the bonds, so a formally empty shell has one too.", "What a shell has below the lowest energy that is counted, as in the 2s bands of N, O and F, is left out, so its count can be short.", "Energies are from the valence-band top, and states are counted down to −12 eV. A shell may have gaps between its marks, so its centre is a mean and needn't be a level. Weight in a distant band can pull a mark far out, and the centre too.", "The shares of the highest filled and the lowest empty state are means over any states that are degenerate with them. Those within 0.3 eV can differ, since a flatter band nearby can outweigh that state.", "The rest of the states lies in shells that aren't named, such as most elements' outer s, or in no orbital, as between the atoms. Most metals' empty p shells aren't projected on, so their neighbours' counts and shares take in part of that weight.", "The remaining notes are on the crystal's structure and ground state.", "In our tests on oxides and fluorides of Cu or Ag that is beyond divalent, the gap in r²SCAN was typically 45 to 65% narrower than HSE06's, which may itself be too wide."], "caution": "The crystal's structure or ground state is in some doubt; see the notes after the results.", "values": {"filled_shells": {"Cu 3d": {"electrons_per_atom": 9.0, "centre_eV": -3.63, "lower_mark_eV": -4.7, "upper_mark_eV": -1.2}, "O 2p": {"electrons_per_atom": 5.2, "centre_eV": -1.9, "lower_mark_eV": -4.3, "upper_mark_eV": -0.5}}, "shares_within_0.3_eV_of_the_valence_band_top_percent": {"O 2p": 98, "the rest": 2}, "shares_within_0.3_eV_of_the_conduction_band_bottom_percent": {"O 2p": 47, "Cu 3d": 35, "the rest": 17}, "shares_of_the_highest_filled_state_percent": {"O 2p": 99, "the rest": 1}, "shares_of_the_lowest_empty_state_percent": {"O 2p": 41, "Cu 3d": 37, "the rest": 22}}, "structure": {"origin_choice": 2, "cell": {"a": 7.962, "c": 3.805}, "sites": [["Na", "2a", 0.75, 0.25, 0], ["Na", "8j", 0.065, 0.065, 0.2587], ["Cu", "2c", 0.25, 0.25, 0.763], ["O", "8i", 0.25, 0.0176, 0.7627]], "relaxed_in": "r²SCAN", "starting_structure": "a calculated one from the Alexandria database"}, "ground_state": {"method": "r²SCAN", "program": "our DFT code", "energy_above_hull_meV_per_atom": 50, "magnetic_order": "none"}, "notes_on_the_results": {"notes": ["The remaining notes are on the crystal's structure and ground state.", "Learned potentials relaxed some other structures of this formula and put them higher, and DFT didn't calculate them, so one may still be lower."]}, "run_times": {"this_property": ["Our DFT code, r²SCAN single point with density of states (20 atoms, 128 k-points, 735-point k-mesh for the density of states): 9 s on 16 vCPUs (AMD EPYC)."]}}